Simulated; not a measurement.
{"material": "MoSi₂ on ZnO(10-10)", "family": "contacts to zinc oxide and gallium oxide", "design": {"semiconductor": "ZnO", "face": "(10-10)", "contact": "MoSi2"}, "name": "MoSi₂ on ZnO(10-10)", "semiconductor": "ZnO", "semiconductor_face": "(10-10)", "contact": "MoSi2", "contact_structure": "MoSi₂ type", "contact_space_group": "I4/mmm", "spin": "none, so any magnetic order is left out", "terminating_element": null, "segregated_element": null, "method": "Periodic cells of alternating semiconductor and contact, each with two interfaces and its own orientation of the contact, which takes the strain. The learned potential PET-MAD chose each cell's endings and arrangement. Our DFT code then relaxed all but the semiconductor's middle in r²SCAN (PAW, 480 eV). A barrier joins r²SCAN's Fermi level to the bulk's HSE06 band edges through the electrostatic potential in that middle, with spin–orbit coupling in the valence edge. It and the interface energy are means of the cell's two interfaces. The interface energy is against the bulk semiconductor and the strained contact, whose strain energy is the learned potential's, at the chemical potentials given, which are in the middle of any range that is left free, and against the pure element for any added atoms. That with no reservoir has each cell at the potentials that favour it least, of those that the two crystals allow. A relaxation has settled once its forces are under 0.12 eV/Å and the next step promises under 0.03 eV, or once they are under 0.35 eV/Å and two steps have gained under 0.03 eV.", "check_against_measurements": {"summary": "This method failed its comparison with measurements on such contacts. Against published electron barriers of 28 contacts on ZnO and β-Ga₂O₃, it was 0.57 eV off (root mean square), and 0.28 eV too low on average. The difference between two contacts was 0.75 eV off, which is worse than the 0.25 eV of predicting none, as it makes barriers vary with the metal far more than measured ones do. Compounds and interface energies are unchecked. That comparison came before the search was made to favour stoichiometric faces, and a rerun of most of its cases was still worse than predicting none. The calculated gaps of ZnO and β-Ga₂O₃ are only 2.50 and 4.19 eV, against a measured 3.35 (as quoted in Allen's thesis, University of Canterbury, 2008) and 4.88 (as quoted by Mock et al., Physical Review B 96, 245205, 2017), so hole barriers are probably too low. So these values are this method's, and aren't known to be a real contact's.", "properties": {}}, "notes": ["every interface is clean and at 0 K; the search lets the outer 3 to 4 Å of each crystal mix, which for a reactive metal can take up most or all of the contact, as that may be only 11 Å thick", "the search is short and can miss the lowest arrangement, and the barriers have no image lowering or band bending", "the k-mesh is shifted to leave out the zone's centre, so states at a band's very edge aren't sampled; a negative barrier means that the Fermi level lies in the band, and its size is rough", "VASP supplied the band edges' small steps from the k-mesh to the true extrema, and the spin–orbit shift", "in choosing the cells, any more or less O than a stoichiometric face has was priced at whichever end of the semiconductor's range of chemical potentials favours it least"], "caution": "Some of these results are doubtful; see the notes after them.", "electron_barrier_eV": -0.11, "hole_barrier_eV": 2.61, "hse06_band_gap_eV": 2.5, "interface_energy_J_per_m2": 1.79, "interface_energy_with_no_reservoir_J_per_m2": 1.83, "values_are": "means over the cells", "cells_without_a_result": 0, "barrier_standard_error_eV": 0.19, "barrier_standard_error_is": "from the 0.27 eV by which such a contact's cells usually scatter", "chemical_potentials_against_the_elements_eV": {"Zn": -1.64, "O": -1.64, "Mo": -0.71, "Si": -0.35}, "cells": [{"contact_face": "(101)", "contact_strains_percent": [4.0, -3.8], "area_angstrom2": 67.7, "formula": "Mo20O68Si42Zn68", "electron_barrier_eV": -0.09, "hole_barrier_eV": 2.59, "interface_energy_J_per_m2": 1.79, "rough_electron_barriers_at_the_semiconductors_upper_and_lower_faces_from_the_field_in_its_middle_eV": [-0.21, 0.03], "k_mesh": [4, 4, 1], "largest_force_eV_per_angstrom": 0.035, "relaxation_settled": true, "thickest_mixed_layer_angstrom": 0.0, "contact_atoms": 62, "contact_atoms_over_3.6_angstrom_from_the_semiconductors": 37, "structure_from_the_learned_potential": {"lattice_angstrom": [[6.478, 0.0, 0.0], [0.0, 10.451, 0.0], [1.692, -1.045, 36.664]], "species": ["Si", "Si", "Si", "Si", "Si", "Si", "Si", "Si", "Si", "Si", "Mo", "Mo", "Mo", "Mo", "Mo", "Si", "Si", "Si", "Si", "Si", "O", "O", "Zn", "Zn", "Zn", "Zn", "O", "O", "Zn", "O", "Zn", "O", "O", "O", "Zn", "Zn", "O", "O", "Zn", "O", "Zn", "Zn", "Zn", "O", "O", "Zn", "Zn", "O", "Zn", "O", "O", "Zn", "O", "O", "O", "O", "Zn", "Zn", "Zn", "Zn", "Zn", "O", "Zn", "O", "Zn", "O", "Zn", "O", "Zn", "O", "Zn", "O", "Zn", "O", "Zn", "O", "Zn", "O", "Zn", "O", "Zn", "O", "Zn", "O", "Zn", "O", "Zn", "O", "Zn", "O", "Zn", "O", "Zn", "O", "Zn", "O", "Zn", "O", "Zn", "O", "Zn", "O", "Zn", "O", "Zn", "O", "Zn", "O", "Zn", "O", "Zn", "O", "Zn", "O", "Zn", "O", "Zn", "O", "Zn", "O", "Zn", "O", "Zn", "O", "Zn", "Zn", "Zn", "Zn", "O", "O", "O", "O", "O", "Zn", "O", "Zn", "Zn", "O", "O", "Zn", "Zn", "Zn", "O", "Zn", "O", "Zn", "O", "O", "O", "Zn", "O", "O", "O", "Zn", "Zn", "Zn", "Si", "Si", "Si", "Si", "Si", "Si", "Si", "Mo", "Mo", "Mo", "Mo", "Mo", "Si", "Si", "Si", "Si", "Si", "Si", "Si", "Si", "Si", "Si", "Mo", "Mo", "Mo", "Mo", "Mo", "Si", "Si", "Si", "Si", "Si", "Si", "Si", "Si", "Si", "Si", "Mo", "Mo", "Mo", "Mo", "Mo"], "cartesian_positions_angstrom": [[5.754, 7.848, -16.434], [3.155, 9.945, -16.397], [1.88, 5.748, -16.403], [4.467, 3.649, -16.384], [0.571, 1.575, -16.354], [2.06, 3.379, -15.479], [0.724, 9.667, -15.458], [3.372, 7.528, -15.46], [5.957, 5.419, -15.437], [4.645, 1.254, -15.363], [0.963, 7.291, -14.607], [2.238, 1.017, -14.509], [3.551, 5.158, -14.508], [4.815, 9.303, -14.501], [6.184, 3.058, -14.44], [3.723, 2.851, -13.654], [5.19, 6.919, -13.606], [2.378, 9.141, -13.553], [1.151, 5.052, -13.462], [6.323, 0.46, -13.193], [1.485, 10.378, -12.526], [4.478, 6.048, -12.374], [1.582, 2.748, -12.348], [4.566, 8.805, -12.045], [1.42, 7.469, -12.016], [5.4, 2.831, -11.948], [1.141, 5.53, -11.863], [5.684, 0.835, -11.706], [4.814, 5.338, -10.485], [1.653, 3.066, -10.39], [1.629, 10.348, -10.342], [1.559, 8.354, -10.309], [4.804, 8.535, -10.202], [4.943, 3.337, -10.194], [1.545, 5.033, -10.05], [4.984, 0.077, -10.008], [3.233, 0.597, -9.414], [3.209, 5.801, -9.389], [3.292, 2.591, -9.395], [6.365, 5.83, -9.334], [3.186, 7.77, -9.321], [6.422, 7.79, -9.295], [0.077, 2.556, -9.273], [0.182, 0.584, -9.2], [3.246, 3.206, -7.533], [3.23, 10.436, -7.474], [3.244, 5.19, -7.476], [3.215, 8.453, -7.498], [6.428, 5.211, -7.441], [0.023, 3.232, -7.457], [6.462, 8.432, -7.458], [0.047, 10.402, -7.337], [1.61, 5.824, -6.571], [4.855, 0.614, -6.561], [4.822, 5.849, -6.531], [1.667, 0.63, -6.501], [4.859, 2.599, -6.541], [1.649, 2.608, -6.518], [4.826, 7.827, -6.519], [1.614, 7.801, -6.523], [4.853, 0.01, -4.656], [4.856, 8.481, -4.68], [4.856, 5.222, -4.645], [4.857, 3.242, -4.693], [1.625, -0.008, -4.628], [1.619, 8.465, -4.685], [1.62, 5.234, -4.663], [1.623, 3.255, -4.677], [3.239, 7.846, -3.74], [3.239, 5.866, -3.74], [3.239, 2.62, -3.74], [3.239, 0.64, -3.74], [6.478, 7.846, -3.74], [6.478, 5.866, -3.74], [6.478, 2.62, -3.74], [6.478, 0.64, -3.74], [6.478, 0.008, -1.87], [6.478, 8.479, -1.87], [6.478, 5.233, -1.87], [6.478, 3.253, -1.87], [3.239, 0.008, -1.87], [3.239, 8.479, -1.87], [3.239, 5.233, -1.87], [3.239, 3.253, -1.87], [4.858, 7.846, -0.935], [4.858, 5.866, -0.935], [4.858, 2.62, -0.935], [4.858, 0.64, -0.935], [1.619, 7.846, -0.935], [1.619, 5.866, -0.935], [1.619, 2.62, -0.935], [1.619, 0.64, -0.935], [1.619, 0.008, 0.935], [1.619, 8.479, 0.935], [1.619, 5.233, 0.935], [1.619, 3.253, 0.935], [4.858, 0.008, 0.935], [4.858, 8.479, 0.935], [4.858, 5.233, 0.935], [4.858, 3.253, 0.935], [6.478, 7.846, 1.87], [6.478, 5.866, 1.87], [6.478, 2.62, 1.87], [6.478, 0.64, 1.87], [3.239, 7.846, 1.87], [3.239, 5.866, 1.87], [3.239, 2.62, 1.87], [3.239, 0.64, 1.87], [3.239, 0.008, 3.74], [3.239, 8.479, 3.74], [3.239, 5.233, 3.74], [3.239, 3.253, 3.74], [6.478, 0.008, 3.74], [6.478, 8.479, 3.74], [6.478, 5.233, 3.74], [6.478, 3.253, 3.74], [1.619, 7.851, 4.678], [1.63, 5.865, 4.688], [1.623, 2.618, 4.657], [1.614, 0.634, 4.699], [4.855, 7.856, 4.665], [4.86, 5.879, 4.653], [4.858, 2.608, 4.623], [4.849, 0.632, 4.674], [4.904, 5.213, 6.468], [4.751, 10.417, 6.495], [1.721, 5.208, 6.522], [1.561, 10.433, 6.541], [4.91, 3.24, 6.497], [1.69, 3.223, 6.564], [4.793, 8.447, 6.575], [1.586, 8.454, 6.591], [0.056, 5.883, 7.375], [0.029, 2.542, 7.387], [6.368, 0.568, 7.453], [3.336, 2.574, 7.439], [6.422, 7.853, 7.488], [3.339, 5.851, 7.508], [3.176, 0.598, 7.529], [3.194, 7.836, 7.552], [0.11, 5.19, 9.132], [6.144, 10.305, 9.242], [0.085, 3.245, 9.226], [3.623, 5.198, 9.304], [3.568, 3.232, 9.319], [3.033, 10.384, 9.363], [6.28, 8.351, 9.445], [3.087, 8.423, 9.471], [1.301, 0.781, 9.981], [1.802, 2.85, 10.02], [1.828, 5.68, 10.084], [4.609, 0.605, 10.396], [5.217, 5.685, 10.473], [1.482, 7.83, 10.491], [5.109, 2.717, 10.527], [4.735, 7.964, 10.674], [0.881, 0.904, 11.609], [1.72, 5.178, 11.69], [5.638, 5.07, 12.068], [4.629, 0.569, 12.173], [2.112, 2.848, 12.449], [0.657, 9.128, 12.479], [3.349, 7.069, 12.571], [6.132, 2.534, 13.234], [0.948, 6.778, 13.37], [3.5, 4.711, 13.417], [4.842, 8.843, 13.444], [2.273, 0.493, 13.483], [3.791, 2.281, 14.283], [5.058, 6.464, 14.329], [2.425, 8.588, 14.353], [1.093, 4.351, 14.358], [6.317, 0.218, 14.364], [5.206, 4.08, 15.272], [1.344, 1.99, 15.305], [0.005, 8.288, 15.333], [2.603, 6.196, 15.306], [3.949, 10.347, 15.318], [1.513, 10.069, 16.327], [4.102, 7.976, 16.331], [2.806, 3.795, 16.286], [5.416, 1.716, 16.29], [0.213, 5.882, 16.288], [3.01, 1.418, 17.288], [5.593, 9.78, 17.306], [4.296, 5.592, 17.282], [0.416, 3.502, 17.283], [1.702, 7.689, 17.298], [4.475, 3.198, 18.255], [0.591, 1.111, 18.283], [5.761, 7.38, 18.278], [1.883, 5.286, 18.267], [3.176, 9.482, 18.279], [0.776, 9.183, 19.25], [3.365, 7.091, 19.223], [2.075, 2.907, 19.243], [4.672, 0.826, 19.237], [5.96, 4.988, 19.228]]}, "structure_relaxed_in_r2scan": {"lattice_angstrom": [[6.478, 0.0, 0.0], [0.0, 10.451, 0.0], [1.709, -1.006, 36.643]], "species": ["Si", "Si", "Si", "Si", "Si", "Si", "Si", "Si", "Si", "Si", "Mo", "Mo", "Mo", "Mo", "Mo", "Si", "Si", "Si", "Si", "Si", "O", "O", "Zn", "Zn", "Zn", "Zn", "O", "O", "Zn", "O", "Zn", "O", "O", "O", "Zn", "Zn", "O", "O", "Zn", "O", "Zn", "Zn", "Zn", "O", "O", "Zn", "Zn", "O", "Zn", "O", "O", "Zn", "O", "O", "O", "O", "Zn", "Zn", "Zn", "Zn", "Zn", "O", "Zn", "O", "Zn", "O", "Zn", "O", "Zn", "O", "Zn", "O", "Zn", "O", "Zn", "O", "Zn", "O", "Zn", "O", "Zn", "O", "Zn", "O", "Zn", "O", "Zn", "O", "Zn", "O", "Zn", "O", "Zn", "O", "Zn", "O", "Zn", "O", "Zn", "O", "Zn", "O", "Zn", "O", "Zn", "O", "Zn", "O", "Zn", "O", "Zn", "O", "Zn", "O", "Zn", "O", "Zn", "O", "Zn", "O", "Zn", "O", "Zn", "O", "Zn", "Zn", "Zn", "Zn", "O", "O", "O", "O", "O", "Zn", "O", "Zn", "Zn", "O", "O", "Zn", "Zn", "Zn", "O", "Zn", "O", "Zn", "O", "O", "O", "Zn", "O", "O", "O", "Zn", "Zn", "Zn", "Si", "Si", "Si", "Si", "Si", "Si", "Si", "Mo", "Mo", "Mo", "Mo", "Mo", "Si", "Si", "Si", "Si", "Si", "Si", "Si", "Si", "Si", "Si", "Mo", "Mo", "Mo", "Mo", "Mo", "Si", "Si", "Si", "Si", "Si", "Si", "Si", "Si", "Si", "Si", "Mo", "Mo", "Mo", "Mo", "Mo"], "cartesian_positions_angstrom": [[5.731, 7.841, -16.402], [3.154, 9.938, -16.382], [1.858, 5.752, -16.373], [4.452, 3.662, -16.364], [0.554, 1.584, -16.326], [2.023, 3.383, -15.456], [0.728, 9.662, -15.48], [3.351, 7.524, -15.432], [5.941, 5.42, -15.395], [4.647, 1.247, -15.353], [0.958, 7.305, -14.572], [2.236, 1.042, -14.458], [3.532, 5.184, -14.467], [4.801, 9.321, -14.472], [6.169, 3.068, -14.413], [3.746, 2.858, -13.692], [5.18, 6.932, -13.598], [2.397, 9.118, -13.589], [1.139, 5.069, -13.442], [6.283, 0.51, -13.21], [1.459, 10.372, -12.601], [4.431, 6.077, -12.379], [1.61, 2.766, -12.387], [4.632, 8.836, -12.047], [1.451, 7.457, -12.025], [5.453, 2.873, -11.95], [1.014, 5.553, -11.827], [5.746, 0.876, -11.665], [4.846, 5.372, -10.52], [1.655, 3.086, -10.39], [1.589, 10.391, -10.413], [1.574, 8.395, -10.312], [4.829, 8.561, -10.183], [4.948, 3.371, -10.187], [1.561, 5.052, -10.073], [4.983, 0.109, -10.033], [3.216, 0.608, -9.441], [3.224, 5.829, -9.399], [3.295, 2.608, -9.425], [6.377, 5.858, -9.313], [3.197, 7.802, -9.341], [6.452, 7.814, -9.298], [0.082, 2.578, -9.287], [0.184, 0.608, -9.183], [3.249, 3.216, -7.534], [3.221, 10.452, -7.517], [3.255, 5.201, -7.511], [3.218, 8.468, -7.492], [6.43, 5.223, -7.454], [0.026, 3.244, -7.449], [6.47, 8.442, -7.439], [0.052, 10.412, -7.35], [1.622, 5.829, -6.57], [4.847, 0.62, -6.566], [4.822, 5.857, -6.525], [1.674, 0.638, -6.496], [4.86, 2.605, -6.557], [1.654, 2.617, -6.53], [4.828, 7.836, -6.53], [1.624, 7.804, -6.53], [4.852, 0.013, -4.675], [4.856, 8.483, -4.672], [4.855, 5.221, -4.658], [4.857, 3.239, -4.688], [1.626, -0.008, -4.642], [1.619, 8.465, -4.676], [1.621, 5.235, -4.678], [1.623, 3.256, -4.67], [3.239, 7.846, -3.74], [3.239, 5.866, -3.74], [3.239, 2.62, -3.74], [3.239, 0.64, -3.74], [6.478, 7.846, -3.74], [6.478, 5.866, -3.74], [6.478, 2.62, -3.74], [6.478, 0.64, -3.74], [6.478, 0.008, -1.87], [6.478, 8.479, -1.87], [6.478, 5.233, -1.87], [6.478, 3.253, -1.87], [3.239, 0.008, -1.87], [3.239, 8.479, -1.87], [3.239, 5.233, -1.87], [3.239, 3.253, -1.87], [4.858, 7.846, -0.935], [4.858, 5.866, -0.935], [4.858, 2.62, -0.935], [4.858, 0.64, -0.935], [1.619, 7.846, -0.935], [1.619, 5.866, -0.935], [1.619, 2.62, -0.935], [1.619, 0.64, -0.935], [1.619, 0.008, 0.935], [1.619, 8.479, 0.935], [1.619, 5.233, 0.935], [1.619, 3.253, 0.935], [4.858, 0.008, 0.935], [4.858, 8.479, 0.935], [4.858, 5.233, 0.935], [4.858, 3.253, 0.935], [6.478, 7.846, 1.87], [6.478, 5.866, 1.87], [6.478, 2.62, 1.87], [6.478, 0.64, 1.87], [3.239, 7.846, 1.87], [3.239, 5.866, 1.87], [3.239, 2.62, 1.87], [3.239, 0.64, 1.87], [3.239, 0.008, 3.74], [3.239, 8.479, 3.74], [3.239, 5.233, 3.74], [3.239, 3.253, 3.74], [6.478, 0.008, 3.74], [6.478, 8.479, 3.74], [6.478, 5.233, 3.74], [6.478, 3.253, 3.74], [1.619, 7.845, 4.694], [1.631, 5.858, 4.69], [1.624, 2.615, 4.672], [1.614, 0.628, 4.699], [4.854, 7.849, 4.677], [4.861, 5.872, 4.649], [4.859, 2.602, 4.629], [4.848, 0.626, 4.665], [4.911, 5.202, 6.481], [4.751, 10.4, 6.497], [1.725, 5.197, 6.544], [1.561, 10.425, 6.561], [4.923, 3.23, 6.483], [1.701, 3.211, 6.562], [4.79, 8.432, 6.571], [1.581, 8.445, 6.59], [0.059, 5.864, 7.391], [0.033, 2.533, 7.412], [6.359, 0.557, 7.449], [3.353, 2.555, 7.446], [6.419, 7.834, 7.51], [3.348, 5.84, 7.511], [3.183, 0.579, 7.529], [3.189, 7.822, 7.573], [0.12, 5.172, 9.164], [6.126, 10.306, 9.256], [0.133, 3.231, 9.221], [3.648, 5.191, 9.329], [3.621, 3.232, 9.281], [3.056, 10.36, 9.39], [6.262, 8.353, 9.429], [3.07, 8.397, 9.468], [1.311, 0.736, 9.939], [1.874, 2.83, 10.024], [1.844, 5.654, 10.066], [4.598, 0.618, 10.412], [5.234, 5.673, 10.492], [1.458, 7.86, 10.541], [5.148, 2.742, 10.554], [4.741, 7.92, 10.684], [0.91, 0.945, 11.563], [1.79, 5.265, 11.697], [5.66, 5.028, 12.116], [4.602, 0.616, 12.2], [2.062, 2.863, 12.412], [0.605, 9.192, 12.519], [3.346, 7.096, 12.593], [6.11, 2.552, 13.18], [0.922, 6.823, 13.331], [3.462, 4.738, 13.409], [4.809, 8.866, 13.437], [2.246, 0.526, 13.478], [3.768, 2.32, 14.274], [5.051, 6.485, 14.321], [2.402, 8.625, 14.346], [1.067, 4.383, 14.344], [6.286, 0.251, 14.366], [5.178, 4.105, 15.279], [1.326, 2.01, 15.306], [-0.016, 8.314, 15.337], [2.58, 6.221, 15.299], [3.921, 10.38, 15.33], [1.507, 10.097, 16.333], [4.093, 8.0, 16.314], [2.79, 3.826, 16.285], [5.41, 1.743, 16.279], [0.208, 5.913, 16.275], [3.003, 1.455, 17.299], [5.589, 9.809, 17.314], [4.298, 5.62, 17.292], [0.403, 3.532, 17.296], [1.7, 7.721, 17.3], [4.459, 3.233, 18.258], [0.579, 1.148, 18.279], [5.751, 7.413, 18.268], [1.872, 5.318, 18.257], [3.165, 9.518, 18.266], [0.775, 9.226, 19.264], [3.363, 7.134, 19.231], [2.067, 2.948, 19.249], [4.674, 0.857, 19.247], [5.956, 5.028, 19.237]]}}, {"contact_face": "(101)", "contact_strains_percent": [4.2, -3.9], "area_angstrom2": 67.7, "formula": "Mo25O72Si50Zn72", "electron_barrier_eV": -0.13, "hole_barrier_eV": 2.63, "interface_energy_J_per_m2": 1.78, "k_mesh": [4, 2, 1], "largest_force_eV_per_angstrom": 0.063, "relaxation_settled": true, "thickest_mixed_layer_angstrom": 0.0, "contact_atoms": 75, "contact_atoms_over_3.6_angstrom_from_the_semiconductors": 48, "structure_from_the_learned_potential": {"lattice_angstrom": [[3.239, 5.226, 0.0], [-9.716, 5.226, 0.0], [-4.154, -0.746, 40.919]], "species": ["Si", "Si", "Si", "Si", "Si", "Si", "Si", "Si", "Si", "Si", "Mo", "Mo", "Mo", "Mo", "Mo", "Si", "Si", "Si", "Si", "Si", "O", "O", "Zn", "Zn", "O", "Zn", "Zn", "O", "Zn", "O", "Zn", "Zn", "O", "O", "O", "Zn", "O", "O", "Zn", "O", "Zn", "O", "Zn", "Zn", "Zn", "O", "Zn", "O", "O", "O", "Zn", "Zn", "O", "O", "O", "O", "Zn", "Zn", "Zn", "Zn", "Zn", "O", "Zn", "O", "Zn", "O", "Zn", "O", "Zn", "O", "Zn", "O", "Zn", "O", "Zn", "O", "Zn", "O", "Zn", "O", "Zn", "O", "Zn", "O", "Zn", "O", "Zn", "O", "Zn", "O", "Zn", "O", "Zn", "O", "Zn", "O", "Zn", "O", "Zn", "O", "Zn", "O", "Zn", "O", "Zn", "O", "Zn", "O", "Zn", "O", "Zn", "O", "Zn", "O", "Zn", "O", "Zn", "O", "Zn", "O", "Zn", "O", "Zn", "O", "Zn", "Zn", "Zn", "Zn", "O", "O", "O", "O", "O", "Zn", "O", "Zn", "Zn", "Zn", "O", "O", "Zn", "Zn", "O", "Zn", "O", "O", "Zn", "O", "Zn", "Zn", "O", "O", "O", "O", "Zn", "Zn", "O", "Zn", "Zn", "O", "Zn", "Zn", "O", "O", "Si", "Si", "Si", "Si", "Si", "Mo", "Mo", "Mo", "Mo", "Mo", "Si", "Si", "Si", "Si", "Si", "Si", "Si", "Si", "Si", "Si", "Mo", "Mo", "Mo", "Mo", "Mo", "Si", "Si", "Si", "Si", "Si", "Si", "Si", "Si", "Si", "Si", "Mo", "Mo", "Mo", "Mo", "Mo", "Si", "Si", "Si", "Si", "Si", "Si", "Si", "Si", "Si", "Si", "Mo", "Mo", "Mo", "Mo", "Mo"], "cartesian_positions_angstrom": [[1.066, 5.269, -16.522], [-8.003, 7.368, -16.503], [-2.834, 3.218, -16.5], [-7.376, 4.237, -16.468], [-3.487, 6.352, -16.427], [-9.516, 5.588, -15.563], [-1.079, 6.631, -15.546], [-4.989, 4.519, -15.525], [-0.429, 3.563, -15.521], [-5.631, 7.678, -15.485], [-1.875, 1.726, -14.672], [-7.111, 5.887, -14.648], [-2.563, 4.853, -14.591], [1.952, 3.771, -14.572], [-3.256, 8.008, -14.446], [-3.843, 2.971, -13.732], [-4.629, 5.965, -13.613], [0.522, 1.87, -13.595], [-5.455, 9.47, -13.556], [0.349, 5.299, -13.06], [-1.234, 5.038, -12.635], [-8.481, 5.727, -12.541], [-1.585, 2.418, -12.139], [2.026, 3.38, -12.065], [-5.092, 5.926, -12.014], [-2.092, 8.069, -12.0], [-4.569, 7.876, -11.972], [1.101, 5.69, -11.657], [-1.568, 5.121, -10.515], [-1.619, 3.13, -10.361], [-8.125, 5.26, -10.354], [-4.87, 5.185, -10.212], [1.684, 3.192, -10.216], [-4.896, 3.205, -10.203], [-4.837, 8.497, -10.188], [1.549, 5.163, -9.859], [-3.169, 5.776, -9.473], [-6.521, 5.817, -9.374], [-3.238, 2.529, -9.353], [0.032, 0.608, -9.324], [-0.005, 2.583, -9.344], [-0.18, 5.79, -9.251], [-6.431, 7.778, -9.264], [-3.239, 7.743, -9.235], [-3.213, 5.19, -7.52], [-3.229, 3.213, -7.519], [-6.49, 5.192, -7.463], [-0.003, 3.2, -7.493], [-3.238, 8.441, -7.441], [-6.469, 8.451, -7.446], [-6.451, 10.428, -7.404], [-0.063, 5.178, -7.372], [-4.843, 5.822, -6.596], [1.607, 5.825, -6.555], [-8.078, 5.85, -6.53], [-1.669, 5.854, -6.515], [-1.63, 2.581, -6.534], [-1.594, 7.832, -6.518], [-8.102, 7.828, -6.517], [-4.854, 7.799, -6.499], [-1.626, 5.219, -4.636], [-1.618, 3.239, -4.694], [1.62, 5.229, -4.647], [1.618, 3.251, -4.678], [-4.855, 5.237, -4.672], [-4.854, 3.257, -4.68], [-8.094, 5.226, -4.641], [-4.859, 8.472, -4.674], [-3.239, 2.62, -3.74], [0.0, 5.866, -3.74], [0.0, 2.62, -3.74], [0.0, 0.64, -3.74], [-3.239, 7.846, -3.74], [-3.239, 5.866, -3.74], [-6.478, 7.846, -3.74], [-6.478, 5.866, -3.74], [0.0, 5.233, -1.87], [0.0, 3.253, -1.87], [0.0, 0.008, -1.87], [-6.478, 8.479, -1.87], [-3.239, 5.233, -1.87], [-3.239, 3.253, -1.87], [-6.478, 5.233, -1.87], [-3.239, 8.479, -1.87], [-1.619, 2.62, -0.935], [1.619, 5.866, -0.935], [1.619, 2.62, -0.935], [-8.097, 5.866, -0.935], [-4.858, 2.62, -0.935], [-1.619, 5.866, -0.935], [-4.858, 7.846, -0.935], [-4.858, 5.866, -0.935], [1.619, 5.233, 0.935], [1.619, 3.253, 0.935], [-8.097, 5.233, 0.935], [-4.858, 8.479, 0.935], [-1.619, 5.233, 0.935], [-1.619, 3.253, 0.935], [-4.858, 5.233, 0.935], [-4.858, 3.253, 0.935], [0.0, 2.62, 1.87], [0.0, 0.64, 1.87], [-6.478, 7.846, 1.87], [-6.478, 5.866, 1.87], [-3.239, 2.62, 1.87], [0.0, 5.866, 1.87], [-3.239, 7.846, 1.87], [-3.239, 5.866, 1.87], [0.0, 0.008, 3.74], [-6.478, 8.479, 3.74], [-6.478, 5.233, 3.74], [-3.239, 8.479, 3.74], [0.0, 5.233, 3.74], [0.0, 3.253, 3.74], [-3.239, 5.233, 3.74], [-3.239, 3.253, 3.74], [1.623, 2.612, 4.634], [-8.102, 5.857, 4.678], [-4.86, 7.855, 4.666], [-4.857, 5.876, 4.664], [-1.621, 2.613, 4.651], [1.616, 5.859, 4.695], [-4.858, 2.61, 4.644], [-1.616, 5.855, 4.692], [-4.851, 5.224, 6.496], [-8.119, 5.208, 6.515], [-1.597, 5.191, 6.531], [1.592, 5.217, 6.546], [1.636, 3.241, 6.51], [-4.842, 3.245, 6.531], [-1.625, 3.21, 6.555], [-4.849, 8.454, 6.58], [-6.483, 5.868, 7.414], [0.034, 2.564, 7.386], [-3.231, 5.841, 7.45], [-3.201, 7.817, 7.438], [-3.255, 2.564, 7.446], [-6.499, 7.848, 7.466], [-0.013, 0.581, 7.504], [-0.012, 5.815, 7.555], [-6.484, 5.201, 9.217], [-3.237, 5.162, 9.261], [0.099, 3.163, 9.255], [-6.489, 10.42, 9.357], [-3.134, 8.46, 9.352], [-3.259, 3.192, 9.364], [-0.052, 5.122, 9.41], [-6.525, 8.44, 9.403], [-1.579, 2.467, 10.02], [-4.818, 7.823, 10.062], [-4.862, 5.844, 10.147], [-8.07, 5.837, 10.25], [-1.701, 5.855, 10.298], [1.598, 5.75, 10.363], [-1.578, 7.805, 10.383], [-8.123, 7.839, 10.404], [-1.127, 3.408, 11.628], [-7.624, 5.031, 11.953], [-5.223, 5.715, 11.999], [-4.592, 8.225, 11.985], [-2.051, 5.138, 12.044], [1.653, 5.511, 12.287], [1.306, 3.432, 12.545], [-4.355, 2.702, 12.563], [-0.29, 3.152, 12.992], [-4.118, 4.218, 13.532], [-4.949, 7.734, 13.551], [-0.412, 6.561, 13.586], [-8.95, 5.552, 13.756], [-6.34, 5.709, 14.409], [-7.025, 8.867, 14.587], [-1.242, 1.538, 14.606], [-1.861, 4.72, 14.616], [-2.488, 7.806, 14.634], [-3.969, 6.024, 15.48], [0.546, 4.923, 15.507], [-4.614, 9.184, 15.496], [-3.323, 2.879, 15.55], [-8.513, 7.106, 15.55], [-6.109, 7.364, 16.412], [-5.472, 4.252, 16.44], [2.947, 5.283, 16.479], [-0.953, 3.216, 16.506], [-1.601, 6.349, 16.505], [1.482, 3.492, 17.505], [-2.405, 1.398, 17.511], [-3.721, 7.68, 17.493], [-3.065, 4.544, 17.511], [-7.584, 5.593, 17.483], [-5.82, 9.006, 18.471], [0.006, 1.695, 18.48], [-4.537, 2.746, 18.484], [-0.644, 4.831, 18.486], [-5.185, 5.879, 18.463], [-6.697, 4.103, 19.452], [-7.342, 7.24, 19.458], [-2.16, 3.055, 19.458], [1.73, 5.144, 19.46], [-2.816, 6.2, 19.456], [0.253, 3.344, 20.456], [-0.399, 6.483, 20.454], [-4.938, 7.531, 20.455], [-4.291, 4.396, 20.45], [-8.816, 5.436, 20.448], [-7.058, 8.867, 21.453], [-1.224, 1.542, 21.451], [-2.531, 7.826, 21.449], [-1.879, 4.685, 21.449], [-6.412, 5.728, 21.446], [-4.697, 9.191, 22.432], [-8.571, 7.087, 22.439], [-3.396, 2.912, 22.424], [0.496, 4.998, 22.426], [-4.044, 6.05, 22.425], [-0.976, 3.193, 23.401], [-1.625, 6.339, 23.387], [-6.17, 7.375, 23.418], [-5.521, 4.252, 23.405], [2.921, 5.287, 23.412]]}, "structure_relaxed_in_r2scan": {"lattice_angstrom": [[3.239, 5.226, 0.0], [-9.716, 5.226, 0.0], [-4.127, -0.738, 40.863]], "species": ["Si", "Si", "Si", "Si", "Si", "Si", "Si", "Si", "Si", "Si", "Mo", "Mo", "Mo", "Mo", "Mo", "Si", "Si", "Si", "Si", "Si", "O", "O", "Zn", "Zn", "O", "Zn", "Zn", "O", "Zn", "O", "Zn", "Zn", "O", "O", "O", "Zn", "O", "O", "Zn", "O", "Zn", "O", "Zn", "Zn", "Zn", "O", "Zn", "O", "O", "O", "Zn", "Zn", "O", "O", "O", "O", "Zn", "Zn", "Zn", "Zn", "Zn", "O", "Zn", "O", "Zn", "O", "Zn", "O", "Zn", "O", "Zn", "O", "Zn", "O", "Zn", "O", "Zn", "O", "Zn", "O", "Zn", "O", "Zn", "O", "Zn", "O", "Zn", "O", "Zn", "O", "Zn", "O", "Zn", "O", "Zn", "O", "Zn", "O", "Zn", "O", "Zn", "O", "Zn", "O", "Zn", "O", "Zn", "O", "Zn", "O", "Zn", "O", "Zn", "O", "Zn", "O", "Zn", "O", "Zn", "O", "Zn", "O", "Zn", "O", "Zn", "Zn", "Zn", "Zn", "O", "O", "O", "O", "O", "Zn", "O", "Zn", "Zn", "Zn", "O", "O", "Zn", "Zn", "O", "Zn", "O", "O", "Zn", "O", "Zn", "Zn", "O", "O", "O", "O", "Zn", "Zn", "O", "Zn", "Zn", "O", "Zn", "Zn", "O", "O", "Si", "Si", "Si", "Si", "Si", "Mo", "Mo", "Mo", "Mo", "Mo", "Si", "Si", "Si", "Si", "Si", "Si", "Si", "Si", "Si", "Si", "Mo", "Mo", "Mo", "Mo", "Mo", "Si", "Si", "Si", "Si", "Si", "Si", "Si", "Si", "Si", "Si", "Mo", "Mo", "Mo", "Mo", "Mo", "Si", "Si", "Si", "Si", "Si", "Si", "Si", "Si", "Si", "Si", "Mo", "Mo", "Mo", "Mo", "Mo"], "cartesian_positions_angstrom": [[1.057, 5.268, -16.476], [-8.022, 7.374, -16.468], [-2.841, 3.233, -16.457], [-7.39, 4.245, -16.458], [-3.488, 6.349, -16.404], [-9.528, 5.592, -15.513], [-1.052, 6.599, -15.551], [-5.005, 4.537, -15.491], [-0.418, 3.534, -15.481], [-5.616, 7.673, -15.444], [-1.874, 1.719, -14.634], [-7.097, 5.882, -14.651], [-2.539, 4.877, -14.531], [1.957, 3.764, -14.536], [-3.246, 8.017, -14.402], [-3.838, 3.002, -13.79], [-4.597, 5.986, -13.62], [0.527, 1.874, -13.594], [-5.449, 9.529, -13.571], [0.339, 5.287, -13.059], [-1.238, 5.055, -12.576], [-8.504, 5.707, -12.447], [-1.585, 2.444, -12.154], [2.029, 3.391, -12.063], [-5.175, 5.969, -12.042], [-2.118, 8.194, -12.028], [-4.57, 7.896, -11.997], [1.103, 5.693, -11.65], [-1.547, 5.146, -10.54], [-1.618, 3.153, -10.346], [-8.128, 5.304, -10.433], [-4.861, 5.244, -10.259], [1.683, 3.21, -10.19], [-4.87, 3.261, -10.22], [-4.846, 8.526, -10.198], [1.559, 5.187, -9.872], [-3.159, 5.82, -9.486], [-6.525, 5.833, -9.383], [-3.232, 2.55, -9.369], [0.043, 0.622, -9.312], [-0.006, 2.594, -9.354], [-0.177, 5.817, -9.236], [-6.424, 7.794, -9.271], [-3.23, 7.792, -9.282], [-3.206, 5.213, -7.561], [-3.227, 3.236, -7.512], [-6.492, 5.201, -7.501], [-0.003, 3.212, -7.479], [-3.235, 8.448, -7.453], [-6.463, 8.46, -7.432], [-6.44, 10.436, -7.429], [-0.065, 5.188, -7.386], [-4.841, 5.826, -6.604], [1.612, 5.832, -6.554], [-8.071, 5.855, -6.526], [-1.672, 5.866, -6.512], [-1.631, 2.588, -6.545], [-1.594, 7.844, -6.534], [-8.099, 7.834, -6.527], [-4.845, 7.803, -6.514], [-1.628, 5.22, -4.652], [-1.619, 3.239, -4.685], [1.62, 5.231, -4.663], [1.618, 3.253, -4.669], [-4.854, 5.24, -4.695], [-4.855, 3.259, -4.674], [-8.093, 5.224, -4.655], [-4.857, 8.469, -4.669], [-3.239, 2.62, -3.74], [0.0, 5.866, -3.74], [0.0, 2.62, -3.74], [0.0, 0.64, -3.74], [-3.239, 7.846, -3.74], [-3.239, 5.866, -3.74], [-6.478, 7.846, -3.74], [-6.478, 5.866, -3.74], [0.0, 5.233, -1.87], [0.0, 3.253, -1.87], [0.0, 0.008, -1.87], [-6.478, 8.479, -1.87], [-3.239, 5.233, -1.87], [-3.239, 3.253, -1.87], [-6.478, 5.233, -1.87], [-3.239, 8.479, -1.87], [-1.619, 2.62, -0.935], [1.619, 5.866, -0.935], [1.619, 2.62, -0.935], [-8.097, 5.866, -0.935], [-4.858, 2.62, -0.935], [-1.619, 5.866, -0.935], [-4.858, 7.846, -0.935], [-4.858, 5.866, -0.935], [1.619, 5.233, 0.935], [1.619, 3.253, 0.935], [-8.097, 5.233, 0.935], [-4.858, 8.479, 0.935], [-1.619, 5.233, 0.935], [-1.619, 3.253, 0.935], [-4.858, 5.233, 0.935], [-4.858, 3.253, 0.935], [0.0, 2.62, 1.87], [0.0, 0.64, 1.87], [-6.478, 7.846, 1.87], [-6.478, 5.866, 1.87], [-3.239, 2.62, 1.87], [0.0, 5.866, 1.87], [-3.239, 7.846, 1.87], [-3.239, 5.866, 1.87], [0.0, 0.008, 3.74], [-6.478, 8.479, 3.74], [-6.478, 5.233, 3.74], [-3.239, 8.479, 3.74], [0.0, 5.233, 3.74], [0.0, 3.253, 3.74], [-3.239, 5.233, 3.74], [-3.239, 3.253, 3.74], [1.624, 2.608, 4.65], [-8.101, 5.851, 4.676], [-4.86, 7.852, 4.689], [-4.858, 5.873, 4.662], [-1.621, 2.609, 4.668], [1.617, 5.854, 4.694], [-4.858, 2.606, 4.66], [-1.616, 5.85, 4.688], [-4.86, 5.223, 6.514], [-8.119, 5.196, 6.528], [-1.6, 5.178, 6.543], [1.592, 5.207, 6.562], [1.634, 3.229, 6.514], [-4.849, 3.241, 6.531], [-1.626, 3.196, 6.56], [-4.858, 8.441, 6.594], [-6.493, 5.861, 7.428], [0.037, 2.545, 7.419], [-3.234, 5.838, 7.44], [-3.2, 7.813, 7.475], [-3.265, 2.551, 7.47], [-6.513, 7.844, 7.513], [-0.01, 0.56, 7.511], [-0.015, 5.801, 7.549], [-6.519, 5.211, 9.252], [-3.229, 5.154, 9.269], [0.108, 3.139, 9.266], [-6.483, 10.398, 9.392], [-3.145, 8.467, 9.361], [-3.263, 3.189, 9.352], [-0.057, 5.098, 9.436], [-6.539, 8.41, 9.442], [-1.591, 2.443, 10.042], [-4.82, 7.805, 10.092], [-4.867, 5.823, 10.139], [-8.086, 5.805, 10.325], [-1.7, 5.878, 10.269], [1.6, 5.734, 10.35], [-1.58, 7.833, 10.438], [-8.15, 7.835, 10.515], [-1.173, 3.433, 11.601], [-7.592, 4.913, 12.023], [-5.246, 5.741, 12.0], [-4.463, 8.101, 12.003], [-2.057, 5.166, 12.035], [1.682, 5.533, 12.319], [1.277, 3.446, 12.456], [-4.357, 2.759, 12.487], [-0.323, 3.24, 12.988], [-4.142, 4.217, 13.56], [-4.984, 7.719, 13.575], [-0.431, 6.62, 13.589], [-8.956, 5.548, 13.82], [-6.351, 5.712, 14.367], [-7.045, 8.867, 14.507], [-1.245, 1.573, 14.576], [-1.859, 4.765, 14.559], [-2.499, 7.86, 14.638], [-3.986, 6.067, 15.435], [0.532, 4.989, 15.468], [-4.599, 9.18, 15.467], [-3.315, 2.923, 15.504], [-8.553, 7.18, 15.546], [-6.119, 7.398, 16.393], [-5.464, 4.278, 16.443], [2.949, 5.286, 16.434], [-0.952, 3.251, 16.457], [-1.586, 6.377, 16.464], [1.472, 3.524, 17.484], [-2.414, 1.43, 17.482], [-3.733, 7.702, 17.469], [-3.07, 4.571, 17.471], [-7.59, 5.617, 17.437], [-5.827, 9.025, 18.445], [-0.006, 1.72, 18.454], [-4.539, 2.768, 18.461], [-0.648, 4.856, 18.456], [-5.188, 5.902, 18.448], [-6.692, 4.123, 19.418], [-7.338, 7.257, 19.422], [-2.16, 3.081, 19.425], [1.732, 5.169, 19.43], [-2.809, 6.214, 19.425], [0.256, 3.367, 20.429], [-0.391, 6.503, 20.425], [-4.932, 7.551, 20.431], [-4.281, 4.414, 20.422], [-8.808, 5.456, 20.415], [-7.048, 8.885, 21.43], [-1.215, 1.568, 21.428], [-2.516, 7.838, 21.422], [-1.862, 4.699, 21.426], [-6.4, 5.749, 21.428], [-4.674, 9.21, 22.401], [-8.551, 7.104, 22.402], [-3.374, 2.926, 22.397], [0.518, 5.013, 22.391], [-4.018, 6.064, 22.394], [-0.953, 3.21, 23.385], [-1.603, 6.352, 23.364], [-6.151, 7.394, 23.4], [-5.494, 4.26, 23.368], [2.948, 5.306, 23.381]]}}], "notes_on_the_results": {"notes": ["at electron barriers under 0.37 eV the Fermi level is inside r²SCAN's own conduction band, whose electrons may hold the barrier up", "the search could add or remove atoms at the chemical potentials given, as if from a reservoir, and the interface energy includes what that gained; had the two crystals been their only source, with pure elements left over, the same cells would give 1.83 J/m², or less if those elements reacted in turn"]}, "run_times": ["structure search with the learned potential PET-MAD, 2 runs (198 to 219 atoms): 650 to 856 s each on 16 vCPUs (AMD EPYC, Intel Xeon).", "r²SCAN relaxation in our DFT code, 2 runs (198 to 219 atoms): 267 to 293 s each on 16 vCPUs (AMD EPYC).", "r²SCAN single point in our DFT code (198 atoms): 1,124 s on 16 vCPUs (AMD EPYC).", "r²SCAN single point in our DFT code (219 atoms): 196 s on 16 vCPUs (AMD EPYC)."]}